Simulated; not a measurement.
{"formula": "Mg7SiN6", "space_group": "Ibam", "property": "shifts of the vibrations at Γ with pressure", "method": {"name": "harmonic modes at Γ, from force constants by perturbation theory in r²SCAN, in cells with 2% less and more volume, with the shape and atoms relaxed", "program": "The DFT code, with our own scripts for the modes and their slopes", "known_error": "In our tests on 14 insulators without moments, half of 62 measured slopes, all under 10 cm⁻¹ per GPa, were met within 0.4, and nine in ten within 1.1."}, "notes": ["A Grüneisen parameter is −d ln ν/d ln V, and a slope is that times the frequency over the bulk modulus, both at zero pressure and 0 K.", "In our tests, two codes' Grüneisen parameters differed by up to 0.15 for lines above 170 cm⁻¹, and mostly by up to 0.4 for those from 90 to 150, and none under 90 was compared. For a line near 90 cm⁻¹ that pressure softens fast, they were −5.9 and −4.4.", "Polar modes are taken at their transverse frequencies.", "The remaining notes are on the crystal's structure and ground state.", "The gap in r²SCAN is typically 20 to 30% too narrow, by our tests."], "structure": {"cell": {"a": 5.448, "b": 10.198, "c": 11.398}, "sites": [["Mg", "4a", 0, 0, 0.25], ["Mg", "8j", 0.2174, 0.0427, 0], ["Mg", "16k", 0.1057, 0.2712, 0.1202], ["Si", "4b", 0.5, 0, 0.25], ["N", "8j", 0.1291, 0.8449, 0], ["N", "16k", 0.1938, 0.3945, 0.3279]], "relaxed_in": "r²SCAN", "starting_structure": "a calculated one from the Alexandria database"}, "values": {"highest_mode_slope_cm-1_per_GPa": 8.0, "highest_mode_gruneisen_parameter": 1.18, "least_gruneisen_parameter_of_modes_from_50_cm-1": 0.2, "modes": [{"frequency_cm-1": 130, "symmetry": "B2g", "allowed_in": "Raman", "gruneisen_parameter": 1.4, "slope_cm-1_per_GPa": 1.4, "kinetic_energy_and_motion": "Mg 80%, N 17%"}, {"frequency_cm-1": 133, "symmetry": "B3g", "allowed_in": "Raman", "gruneisen_parameter": 0.7, "slope_cm-1_per_GPa": 0.8, "kinetic_energy_and_motion": "Mg 73%, N 26%"}, {"frequency_cm-1": 160, "symmetry": "B1u", "allowed_in": "infrared", "gruneisen_parameter": 0.2, "slope_cm-1_per_GPa": 0.3, "kinetic_energy_and_motion": "Mg 91%"}, {"frequency_cm-1": 171, "symmetry": "Ag", "allowed_in": "Raman", "gruneisen_parameter": 1.19, "slope_cm-1_per_GPa": 1.6, "kinetic_energy_and_motion": "Mg 93%"}, {"frequency_cm-1": 179, "symmetry": "B3u", "allowed_in": "infrared", "gruneisen_parameter": 0.68, "slope_cm-1_per_GPa": 0.9, "kinetic_energy_and_motion": "Mg 72%, N 27%"}, {"frequency_cm-1": 186, "symmetry": "B2u", "allowed_in": "infrared", "gruneisen_parameter": 0.86, "slope_cm-1_per_GPa": 1.3, "kinetic_energy_and_motion": "Mg 96%"}, {"frequency_cm-1": 195, "symmetry": "Au", "allowed_in": "neither Raman nor infrared", "gruneisen_parameter": 0.86, "slope_cm-1_per_GPa": 1.3, "kinetic_energy_and_motion": "Mg 86%"}, {"frequency_cm-1": 199, "symmetry": "B1g", "allowed_in": "Raman", "gruneisen_parameter": 0.37, "slope_cm-1_per_GPa": 0.6, "kinetic_energy_and_motion": "Mg 92%"}, {"frequency_cm-1": 201, "symmetry": "B3g", "allowed_in": "Raman", "gruneisen_parameter": 0.97, "slope_cm-1_per_GPa": 1.5, "kinetic_energy_and_motion": "Mg 51%, N 30%, Si 19%"}, {"frequency_cm-1": 201, "symmetry": "B1u", "allowed_in": "infrared", "gruneisen_parameter": 0.81, "slope_cm-1_per_GPa": 1.3, "kinetic_energy_and_motion": "Mg 92%"}, {"frequency_cm-1": 205, "symmetry": "B2g", "allowed_in": "Raman", "gruneisen_parameter": 1.06, "slope_cm-1_per_GPa": 1.7, "kinetic_energy_and_motion": "Mg 84%, N 15%"}, {"frequency_cm-1": 213, "symmetry": "B3u", "allowed_in": "infrared", "gruneisen_parameter": 0.36, "slope_cm-1_per_GPa": 0.6, "kinetic_energy_and_motion": "Mg 78%, N 16%"}, {"frequency_cm-1": 219, "symmetry": "B1g", "allowed_in": "Raman", "gruneisen_parameter": 1.54, "slope_cm-1_per_GPa": 2.6, "kinetic_energy_and_motion": "Mg 69%, N 28%"}, {"frequency_cm-1": 238, "symmetry": "B2g", "allowed_in": "Raman", "gruneisen_parameter": 1.53, "slope_cm-1_per_GPa": 2.9, "kinetic_energy_and_motion": "Mg 71%, N 26%"}, {"frequency_cm-1": 238, "symmetry": "Ag", "allowed_in": "Raman", "gruneisen_parameter": 1.21, "slope_cm-1_per_GPa": 2.3, "kinetic_energy_and_motion": "Mg 81%, N 19%"}, {"frequency_cm-1": 246, "symmetry": "B3g", "allowed_in": "Raman", "gruneisen_parameter": 1.27, "slope_cm-1_per_GPa": 2.5, "kinetic_energy_and_motion": "Mg 73%, N 18%"}, {"frequency_cm-1": 250, "symmetry": "Au", "allowed_in": "neither Raman nor infrared", "gruneisen_parameter": 1.1, "slope_cm-1_per_GPa": 2.1, "kinetic_energy_and_motion": "Mg 87%"}, {"frequency_cm-1": 250, "symmetry": "B3u", "allowed_in": "infrared", "gruneisen_parameter": 0.72, "slope_cm-1_per_GPa": 1.4, "kinetic_energy_and_motion": "Mg 75%, N 15%"}, {"frequency_cm-1": 257, "symmetry": "B1u", "allowed_in": "infrared", "gruneisen_parameter": 0.8, "slope_cm-1_per_GPa": 1.6, "kinetic_energy_and_motion": "Mg 59%, N 26%, Si 16%"}, {"frequency_cm-1": 263, "symmetry": "B1g", "allowed_in": "Raman", "gruneisen_parameter": 0.64, "slope_cm-1_per_GPa": 1.3, "kinetic_energy_and_motion": "Mg 54%, Si 24%, N 22%"}, {"frequency_cm-1": 263, "symmetry": "B2u", "allowed_in": "infrared", "gruneisen_parameter": 1.24, "slope_cm-1_per_GPa": 2.5, "kinetic_energy_and_motion": "Mg 95%"}, {"frequency_cm-1": 267, "symmetry": "B2g", "allowed_in": "Raman", "gruneisen_parameter": 0.85, "slope_cm-1_per_GPa": 1.8, "kinetic_energy_and_motion": "Mg 77%, N 19%"}, {"frequency_cm-1": 288, "symmetry": "B2u", "allowed_in": "infrared", "gruneisen_parameter": 1.06, "slope_cm-1_per_GPa": 2.4, "kinetic_energy_and_motion": "Mg 52%, N 46%"}, {"frequency_cm-1": 299, "symmetry": "B3u", "allowed_in": "infrared", "gruneisen_parameter": 1.37, "slope_cm-1_per_GPa": 3.2, "kinetic_energy_and_motion": "N 61%, Mg 38%; turns SiN₄ groups"}, {"frequency_cm-1": 304, "symmetry": "B1u", "allowed_in": "infrared", "gruneisen_parameter": 1.67, "slope_cm-1_per_GPa": 4.0, "kinetic_energy_and_motion": "Mg 84%, N 16%"}, {"frequency_cm-1": 317, "symmetry": "B1g", "allowed_in": "Raman", "gruneisen_parameter": 1.25, "slope_cm-1_per_GPa": 3.1, "kinetic_energy_and_motion": "Mg 59%, N 26%"}, {"frequency_cm-1": 326, "symmetry": "B3g", "allowed_in": "Raman", "gruneisen_parameter": 0.95, "slope_cm-1_per_GPa": 2.4, "kinetic_energy_and_motion": "Mg 96%"}, {"frequency_cm-1": 329, "symmetry": "B2g", "allowed_in": "Raman", "gruneisen_parameter": 2.08, "slope_cm-1_per_GPa": 5.4, "kinetic_energy_and_motion": "Mg 63%, N 23%"}, {"frequency_cm-1": 334, "symmetry": "B3u", "allowed_in": "infrared", "gruneisen_parameter": 1.89, "slope_cm-1_per_GPa": 5.0, "kinetic_energy_and_motion": "Mg 98%"}, {"frequency_cm-1": 344, "symmetry": "Ag", "allowed_in": "Raman", "gruneisen_parameter": 1.31, "slope_cm-1_per_GPa": 3.5, "kinetic_energy_and_motion": "Mg 82%, N 18%"}, {"frequency_cm-1": 345, "symmetry": "B1g", "allowed_in": "Raman", "gruneisen_parameter": 0.68, "slope_cm-1_per_GPa": 1.8, "kinetic_energy_and_motion": "Mg 88%"}, {"frequency_cm-1": 346, "symmetry": "B2u", "allowed_in": "infrared", "gruneisen_parameter": 1.08, "slope_cm-1_per_GPa": 2.9, "kinetic_energy_and_motion": "Mg 59%, N 25%, Si 16%"}, {"frequency_cm-1": 362, "symmetry": "B2g", "allowed_in": "Raman", "gruneisen_parameter": 1.66, "slope_cm-1_per_GPa": 4.7, "kinetic_energy_and_motion": "Mg 70%, N 20%"}, {"frequency_cm-1": 368, "symmetry": "Au", "allowed_in": "neither Raman nor infrared", "gruneisen_parameter": 0.95, "slope_cm-1_per_GPa": 2.8, "kinetic_energy_and_motion": "Mg 79%, N 21%"}, {"frequency_cm-1": 377, "symmetry": "B2u", "allowed_in": "infrared", "gruneisen_parameter": 1.1, "slope_cm-1_per_GPa": 3.2, "kinetic_energy_and_motion": "Mg 53%, N 36%"}, {"frequency_cm-1": 380, "symmetry": "B1g", "allowed_in": "Raman", "gruneisen_parameter": 0.85, "slope_cm-1_per_GPa": 2.5, "kinetic_energy_and_motion": "Mg 65%, N 32%"}, {"frequency_cm-1": 380, "symmetry": "Ag", "allowed_in": "Raman", "gruneisen_parameter": 1.03, "slope_cm-1_per_GPa": 3.1, "kinetic_energy_and_motion": "Mg 87%"}, {"frequency_cm-1": 392, "symmetry": "B3u", "allowed_in": "infrared", "gruneisen_parameter": 0.91, "slope_cm-1_per_GPa": 2.8, "kinetic_energy_and_motion": "Mg 69%, N 31%"}, {"frequency_cm-1": 393, "symmetry": "B3g", "allowed_in": "Raman", "gruneisen_parameter": 1.5, "slope_cm-1_per_GPa": 4.6, "kinetic_energy_and_motion": "N 51%, Mg 42%; stretches Mg–N"}, {"frequency_cm-1": 401, "symmetry": "B3g", "allowed_in": "Raman", "gruneisen_parameter": 1.61, "slope_cm-1_per_GPa": 5.1, "kinetic_energy_and_motion": "N 67%, Mg 32%; stretches Mg–N"}, {"frequency_cm-1": 404, "symmetry": "B1u", "allowed_in": "infrared", "gruneisen_parameter": 1.8, "slope_cm-1_per_GPa": 5.7, "kinetic_energy_and_motion": "Mg 57%, N 24%, Si 18%; stretches Mg–N"}, {"frequency_cm-1": 407, "symmetry": "Au", "allowed_in": "neither Raman nor infrared", "gruneisen_parameter": 0.88, "slope_cm-1_per_GPa": 2.8, "kinetic_energy_and_motion": "N 85%; stretches Mg–N"}, {"frequency_cm-1": 418, "symmetry": "Ag", "allowed_in": "Raman", "gruneisen_parameter": 0.87, "slope_cm-1_per_GPa": 2.8, "kinetic_energy_and_motion": "Mg 78%, N 22%"}, {"frequency_cm-1": 429, "symmetry": "B2g", "allowed_in": "Raman", "gruneisen_parameter": 1.9, "slope_cm-1_per_GPa": 6.4, "kinetic_energy_and_motion": "N 67%, Mg 26%; stretches Mg–N"}, {"frequency_cm-1": 430, "symmetry": "B3g", "allowed_in": "Raman", "gruneisen_parameter": 1.03, "slope_cm-1_per_GPa": 3.5, "kinetic_energy_and_motion": "Mg 83%"}, {"frequency_cm-1": 433, "symmetry": "B1u", "allowed_in": "infrared", "gruneisen_parameter": 1.87, "slope_cm-1_per_GPa": 6.3, "kinetic_energy_and_motion": "N 71%, Mg 26%; turns SiN₄ groups"}, {"frequency_cm-1": 435, "symmetry": "Au", "allowed_in": "neither Raman nor infrared", "gruneisen_parameter": 1.13, "slope_cm-1_per_GPa": 3.9, "kinetic_energy_and_motion": "Mg 57%, N 43%"}, {"frequency_cm-1": 444, "symmetry": "B2u", "allowed_in": "infrared", "gruneisen_parameter": 0.79, "slope_cm-1_per_GPa": 2.8, "kinetic_energy_and_motion": "Mg 60%, N 39%"}, {"frequency_cm-1": 447, "symmetry": "B1g", "allowed_in": "Raman", "gruneisen_parameter": 0.96, "slope_cm-1_per_GPa": 3.4, "kinetic_energy_and_motion": "N 67%, Mg 27%; stretches Mg–N"}, {"frequency_cm-1": 449, "symmetry": "B3u", "allowed_in": "infrared", "gruneisen_parameter": 1.98, "slope_cm-1_per_GPa": 7.0, "kinetic_energy_and_motion": "Mg 57%, N 33%; stretches Mg–N"}, {"frequency_cm-1": 462, "symmetry": "B2g", "allowed_in": "Raman", "gruneisen_parameter": 1.06, "slope_cm-1_per_GPa": 3.8, "kinetic_energy_and_motion": "N 68%, Si 18%; stretches Mg–N"}, {"frequency_cm-1": 468, "symmetry": "Au", "allowed_in": "neither Raman nor infrared", "gruneisen_parameter": 1.23, "slope_cm-1_per_GPa": 4.5, "kinetic_energy_and_motion": "Mg 59%, N 41%"}, {"frequency_cm-1": 468, "symmetry": "B3g", "allowed_in": "Raman", "gruneisen_parameter": 1.66, "slope_cm-1_per_GPa": 6.1, "kinetic_energy_and_motion": "N 64%, Mg 33%; stretches Mg–N"}, {"frequency_cm-1": 469, "symmetry": "B1u", "allowed_in": "infrared", "gruneisen_parameter": 0.93, "slope_cm-1_per_GPa": 3.4, "kinetic_energy_and_motion": "N 68%, Mg 20%; stretches Mg–N"}, {"frequency_cm-1": 472, "symmetry": "B3u", "allowed_in": "infrared", "gruneisen_parameter": 1.36, "slope_cm-1_per_GPa": 5.0, "kinetic_energy_and_motion": "N 82%; stretches Mg–N"}, {"frequency_cm-1": 474, "symmetry": "Ag", "allowed_in": "Raman", "gruneisen_parameter": 0.85, "slope_cm-1_per_GPa": 3.2, "kinetic_energy_and_motion": "N 81%, Mg 19%; stretches Mg–N"}, {"frequency_cm-1": 477, "symmetry": "B1g", "allowed_in": "Raman", "gruneisen_parameter": 1.48, "slope_cm-1_per_GPa": 5.5, "kinetic_energy_and_motion": "Mg 60%, N 38%; stretches Mg–N"}, {"frequency_cm-1": 481, "symmetry": "B2u", "allowed_in": "infrared", "gruneisen_parameter": 1.42, "slope_cm-1_per_GPa": 5.4, "kinetic_energy_and_motion": "Mg 61%, N 39%; stretches Mg–N"}, {"frequency_cm-1": 496, "symmetry": "Ag", "allowed_in": "Raman", "gruneisen_parameter": 0.92, "slope_cm-1_per_GPa": 3.6, "kinetic_energy_and_motion": "N 60%, Mg 40%"}, {"frequency_cm-1": 511, "symmetry": "B2u", "allowed_in": "infrared", "gruneisen_parameter": 1.51, "slope_cm-1_per_GPa": 6.0, "kinetic_energy_and_motion": "N 62%, Mg 34%; stretches Mg–N"}, {"frequency_cm-1": 521, "symmetry": "B1g", "allowed_in": "Raman", "gruneisen_parameter": 0.88, "slope_cm-1_per_GPa": 3.6, "kinetic_energy_and_motion": "N 46%, Mg 45%; stretches Mg–N"}, {"frequency_cm-1": 523, "symmetry": "Ag", "allowed_in": "Raman", "gruneisen_parameter": 1.34, "slope_cm-1_per_GPa": 5.5, "kinetic_energy_and_motion": "N 83%, Mg 17%; stretches Mg–N"}, {"frequency_cm-1": 525, "symmetry": "B2u", "allowed_in": "infrared", "gruneisen_parameter": 1.02, "slope_cm-1_per_GPa": 4.2, "kinetic_energy_and_motion": "N 83%, Mg 16%; stretches Mg–N"}, {"frequency_cm-1": 527, "symmetry": "B1u", "allowed_in": "infrared", "gruneisen_parameter": 0.6, "slope_cm-1_per_GPa": 2.5, "kinetic_energy_and_motion": "N 75%, Si 16%; bends SiN₄ groups"}, {"frequency_cm-1": 552, "symmetry": "B1g", "allowed_in": "Raman", "gruneisen_parameter": 0.96, "slope_cm-1_per_GPa": 4.2, "kinetic_energy_and_motion": "N 71%, Mg 23%; stretches Mg–N"}, {"frequency_cm-1": 571, "symmetry": "B3u", "allowed_in": "infrared", "gruneisen_parameter": 0.95, "slope_cm-1_per_GPa": 4.3, "kinetic_energy_and_motion": "N 71%, Mg 26%; stretches Mg–N"}, {"frequency_cm-1": 585, "symmetry": "Ag", "allowed_in": "Raman", "gruneisen_parameter": 1.23, "slope_cm-1_per_GPa": 5.7, "kinetic_energy_and_motion": "N 99%; bends SiN₄ groups"}, {"frequency_cm-1": 589, "symmetry": "Au", "allowed_in": "neither Raman nor infrared", "gruneisen_parameter": 1.35, "slope_cm-1_per_GPa": 6.2, "kinetic_energy_and_motion": "N 87%; bends SiN₄ groups"}, {"frequency_cm-1": 601, "symmetry": "B2u", "allowed_in": "infrared", "gruneisen_parameter": 0.92, "slope_cm-1_per_GPa": 4.4, "kinetic_energy_and_motion": "N 62%, Si 26%; bends SiN₄ groups"}, {"frequency_cm-1": 602, "symmetry": "B1g", "allowed_in": "Raman", "gruneisen_parameter": 0.86, "slope_cm-1_per_GPa": 4.0, "kinetic_energy_and_motion": "N 77%, Mg 19%; stretches Mg–N"}, {"frequency_cm-1": 608, "symmetry": "B3u", "allowed_in": "infrared", "gruneisen_parameter": 0.85, "slope_cm-1_per_GPa": 4.1, "kinetic_energy_and_motion": "N 61%, Si 30%; bends SiN₄ groups"}, {"frequency_cm-1": 617, "symmetry": "B3g", "allowed_in": "Raman", "gruneisen_parameter": 0.94, "slope_cm-1_per_GPa": 4.5, "kinetic_energy_and_motion": "N 58%, Si 26%, Mg 16%; bends SiN₄ groups"}, {"frequency_cm-1": 630, "symmetry": "B2g", "allowed_in": "Raman", "gruneisen_parameter": 1.07, "slope_cm-1_per_GPa": 5.3, "kinetic_energy_and_motion": "N 78%; bends SiN₄ groups"}, {"frequency_cm-1": 798, "symmetry": "B1u", "allowed_in": "infrared", "gruneisen_parameter": 0.94, "slope_cm-1_per_GPa": 5.9, "kinetic_energy_and_motion": "N 74%, Si 25%; stretches Si–N antisymmetrically"}, {"frequency_cm-1": 813, "symmetry": "B1g", "allowed_in": "Raman", "gruneisen_parameter": 0.92, "slope_cm-1_per_GPa": 5.8, "kinetic_energy_and_motion": "N 74%, Si 25%; stretches Si–N antisymmetrically"}, {"frequency_cm-1": 839, "symmetry": "B3g", "allowed_in": "Raman", "gruneisen_parameter": 1.17, "slope_cm-1_per_GPa": 7.7, "kinetic_energy_and_motion": "N 69%, Si 30%; stretches Si–N antisymmetrically"}, {"frequency_cm-1": 846, "symmetry": "B2u", "allowed_in": "infrared", "gruneisen_parameter": 1.17, "slope_cm-1_per_GPa": 7.8, "kinetic_energy_and_motion": "N 70%, Si 29%; stretches Si–N antisymmetrically"}, {"frequency_cm-1": 851, "symmetry": "Ag", "allowed_in": "Raman", "gruneisen_parameter": 0.99, "slope_cm-1_per_GPa": 6.6, "kinetic_energy_and_motion": "N 99%; stretches Si–N symmetrically"}, {"frequency_cm-1": 863, "symmetry": "B3u", "allowed_in": "infrared", "gruneisen_parameter": 1.05, "slope_cm-1_per_GPa": 7.1, "kinetic_energy_and_motion": "N 72%, Si 25%; stretches Si–N antisymmetrically"}, {"frequency_cm-1": 863, "symmetry": "Au", "allowed_in": "neither Raman nor infrared", "gruneisen_parameter": 1.03, "slope_cm-1_per_GPa": 7.0, "kinetic_energy_and_motion": "N 96%; stretches Si–N symmetrically"}, {"frequency_cm-1": 864, "symmetry": "B2g", "allowed_in": "Raman", "gruneisen_parameter": 1.18, "slope_cm-1_per_GPa": 8.0, "kinetic_energy_and_motion": "N 67%, Si 31%; stretches Si–N antisymmetrically"}], "bulk_modulus_GPa": 128, "percent_change_of_axes_for_1_percent_of_volume": {"a": 0.25, "b": 0.24, "c": 0.51}}, "ground_state": {"method": "r²SCAN", "program": "dft", "energy_above_hull_meV_per_atom": 83, "magnetic_order": "none"}, "notes_on_the_results": {"notes": ["A separate calculation of its harmonic spectrum, by frozen waves, found no imaginary mode at its own wavevectors."]}, "run_times": {"this_property": ["r²SCAN relaxation in a fixed cell, 6 runs (28 atoms, 144 k-points): from 13 s (2 steps) to 25 s (4 steps) on 16 vCPUs (AMD EPYC), summing to 1.9 min.", "r²SCAN DFPT Γ-point phonons with their ground state, 3 runs (28 atoms, 45 k-points): 45 to 91 s each on 16 vCPUs (Intel Xeon), summing to 3.0 min.", "Together these used 79 vCPU-minutes."]}}